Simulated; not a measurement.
{"formula": "Sc8NSe3S3", "space_group": "R-3m", "property": "relaxed structure and formation energy", "method": {"name": "r²SCAN", "program": "dft", "known_error": "On compounds other than oxides and halides in our tests, it missed measured formation enthalpies by 0.06 eV per atom and volumes by 1.6% on average. Its competing phases and elements may have used any of our builds. Put on one zero, their energies agreed within 0.13 meV per atom in nine of ten, but about one magnetic run in fifty ended in another state."}, "notes": ["A learned potential took the relaxation's first steps, and DFT finished it. No distortion of lower symmetry was looked for, except any that an order of spins or orbitals brings, so the crystal may be unstable against one.", "The hull is built from a list of measured and predicted phases of these elements, in the same method. Most of those were relaxed by a learned potential and then loosely by DFT, which in a few left the potential's cell as it was.", "In our tests the cohesive energies of 22 transition metals missed by 0.4 eV per atom on average, and a compound carries its elements' errors in proportion.", "The states at the Fermi level are averaged over about 0.1 eV.", "A label such as Sc1 counts that element's sites, in the structure's order.", "Our list of phases has no other structure of this formula, so none was compared."], "values": {"formation_energy_eV_per_atom": -1.812, "energy_above_hull_meV_per_atom": 95, "cohesive_energy_eV_per_atom": 5.38, "band_gap_eV": 0.0, "states_at_fermi_level_per_eV_per_atom": 0.4, "unenhanced_sommerfeld_coefficient_mJ_per_K2_per_mol_of_atoms": 0.95, "density_g_per_cm3": 4.08, "volume_Å3_per_atom": 19.17, "magnetic_order": "none", "dimensions_of_bonding": 3, "is_polar": false, "nearest_neighbours_Å": {"Sc–N": 2.27, "Sc–S": 2.51, "Sc–Se": 2.71}, "neighbours": {"Sc1": "3 S at 2.51 Å, 3 Se at 2.74 Å and 9 Sc (3 at 3.51 and 6 at 3.68 Å) [ScS₃Se₃ octahedron, angles 84 to 94°]", "Sc2": "1 N at 2.27 Å, 2 S at 2.57 Å, 2 Se at 2.71 Å and 7 Sc at 3.15 to 3.68 Å", "N": "6 Sc at 2.27 Å", "Se": "6 Sc (4 at 2.71 and 2 at 2.74 Å)", "S": "6 Sc (2 at 2.51 and 4 at 2.57 Å)"}, "lowest_mixture_of_other_formulas": [{"formula": "Sc2SeS", "space_group": "P6_3/mmc", "share_of_atoms": 0.8, "formation_energy_eV_per_atom": -2.017, "structure_is_by_analogy": true}, {"formula": "Sc6N5", "space_group": "C2/m", "share_of_atoms": 0.147, "formation_energy_eV_per_atom": -2.002, "structure_is_from": "Alexandria"}, {"formula": "Sc", "share_of_atoms": 0.053}], "energy_above_that_mixture_meV_per_atom": 95}, "structure": {"cell": {"a": 7.339, "c": 18.493}, "sites": [["Sc", "6c", 0, 0, 0.2604], ["Sc", "18h", 0.1485, 0.8515, 0.0682], ["N", "3a", 0, 0, 0], ["Se", "9d", 0.5, 0, 0.5], ["S", "9e", 0.5, 0, 0]], "relaxed_in": "r²SCAN", "before_relaxation": {"source": "a calculated one from the Alexandria database", "space_group": "R-3m", "cell": {"a": 7.371, "c": 18.586}, "sites": [["Sc", "6c", 0, 0, 0.2605], ["Sc", "18h", 0.1473, 0.8527, 0.0679], ["N", "3a", 0, 0, 0], ["Se", "9d", 0.5, 0, 0.5], ["S", "9e", 0.5, 0, 0]]}}, "notes_on_the_results": {"notes": ["Through its 3 Se and 3 S, Sc1 shares edges with 12 Sc, and corners with 6 Sc (Sc–S/Se–Sc 180°). Through its 1 N, 2 Se and 2 S, Sc2 shares edges with 8 Sc, and corners with 9 Sc (Sc–S/Se/N–Sc 105 to 180°).", "The formation energy is relative to hcp Sc (ferromagnetic in r²SCAN, unlike the real metal; the moments lower that metal by about 40 meV per Sc atom), N₂ molecules, trigonal Se and orthorhombic S₈.", "No lower state came from starting with parallel spins."]}, "run_times": {"relaxation_and_ground_state": ["The learned potential PET-MAD, first guess at the structure, which DFT may not use (15 atoms): 16 s on 4 vCPUs (AMD EPYC).", "r²SCAN single point, 4 runs (15 atoms): from 11 s (5×5×5 k-mesh, light settings) to 24 s (50 k-points, spin-polarised) on 4 vCPUs (AMD EPYC), summing to 77 s.", "r²SCAN single point (15 atoms, 7×7×7 k-mesh): 10 s on 16 vCPUs (AMD EPYC).", "r²SCAN relaxation (15 atoms, 5×5×5 k-mesh, 6 steps): 13 s on 16 vCPUs (AMD EPYC).", "r²SCAN single point with band energies (15 atoms, 196 k-points, bands at 101 k-points): 16 s on 16 vCPUs (AMD EPYC).", "Together these used 17 vCPU-minutes."]}}